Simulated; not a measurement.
{"formula": "Mg4ZnTa3N8", "space_group": "R-3m", "property": "plasma frequency and Fermi velocity", "method": {"name": "r²SCAN", "program": "The DFT code and BoltzTraP2 26.3.1", "known_error": "In our tests on 28 metals, its plasma frequencies missed the measured ones by 13% in the median and were mostly too high, most of all in the magnets Fe and FeSn, at 1.7 and 2.6 times the measured."}, "notes": ["BoltzTraP2 interpolated the bands from 146 irreducible k-points. The sums over the Fermi surface are at 300 K, without spin–orbit coupling. The plasma frequency is Drude's, unscreened. All electrons are taken to have one mean free path λ, which isn't calculated. Correlations that make electrons heavier are left out."], "values": {"plasma_frequency_eV": 3.23, "rms_fermi_velocity_1e5_m_per_s": 5.05, "resistivity_times_mean_free_path_1e-16_ohm_m2": 24.3, "lowest_plasma_frequency_eV": 2.57, "highest_plasma_frequency_eV": 3.52, "resistivity_times_mean_free_path_along_best_axis_1e-16_ohm_m2": 21.4, "resistivity_times_mean_free_path_along_worst_axis_1e-16_ohm_m2": 33.6}, "structure": {"cell": {"a": 6.154, "c": 15.188}, "sites": [["Mg", "3a", 0, 0, 0], ["Mg", "9e", 0.5, 0, 0], ["Zn", "3b", 0, 0, 0.5], ["Ta", "9d", 0.5, 0, 0.5], ["N", "6c", 0, 0, 0.2462], ["N", "18h", 0.1603, 0.8397, 0.0879]], "relaxed_in": "r²SCAN", "starting_structure": "a calculated one from the Alexandria database"}, "ground_state": {"method": "r²SCAN", "program": "dft", "energy_above_hull_meV_per_atom": 76, "magnetic_order": "none"}, "notes_on_the_results": {"notes": ["The plasma frequency is 3.52 eV in the ab plane and 2.57 along c, with a root mean square of 3.23. On their own k-mesh, these sums have 0.16 states per eV and atom at the Fermi level.", "The resistivity times λ is 21.4 × 10⁻¹⁶ Ω m² in the ab plane and 33.6 along c, with a harmonic mean of 24.3.", "The remaining notes are on the crystal's structure and ground state.", "The ground state's Fermi level lies about 0.7 eV above a gap of about 0.7 eV, with 1 electron between them for every 16 atoms."]}, "run_times": {"this_property": ["r²SCAN single point with band energies, 3 runs (16 atoms, 320 k-points): from 7 s (bands at 49 k-points) to 17 s (bands at 320 k-points) on 16 vCPUs (AMD EPYC), summing to 34 s.", "BoltzTraP2, band interpolation and Boltzmann transport, 2 runs (16 atoms, 3 bands): 4 s (49 irreducible k-points) and 5 s (146 irreducible k-points) on 4 vCPUs (AMD EPYC).", "Together these used 9.7 vCPU-minutes."]}}